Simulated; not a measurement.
{"formula": "HfRu", "space_group": "Pm-3m", "property": "Seebeck coefficient against doping and temperature", "of": {"carriers": "electrons"}, "method": {"name": "Boltzmann equation at a constant relaxation time, on r²SCAN's bands with spin–orbit coupling", "program": "The DFT code and BoltzTraP2 26.3.1", "known_error": "In our tests on six undoped semimetals at 300 K, it had the wrong sign in four, and missed the measured coefficients by 9 to 177 μV/K. In later tests with the DFT code on ScAs and WSi₂, whose bands overlap by over 1 eV, it had the right signs, and missed their small coefficients by up to 7 μV/K. Our only test on a doped crystal whose bands overlap by over 0.1 eV in r²SCAN was Cu₃SbSe₄, which is really a semiconductor, and there it missed measured coefficients by up to 340 μV/K."}, "notes": ["Each mass is that of one parabolic band with as many electrons and the same conductivity or Seebeck coefficient. Those are of the electrons alone, and count the undoped crystal's own among them.", "While one sign of carrier conducts, the coefficient depends on how the relaxation time changes with energy, and not on its length. The second set of values has scattering in proportion to the density of states, which in doped crystals missed measurements by more, nearly always falling short, and sometimes had the wrong sign. Among undoped semimetals it had the measured sign in CoSi, NbP, NbAs, TaAs and ScAs, but on r²SCAN's bands not in Fe₂VAl.", "Doping only moves the Fermi level in the static crystal's bands, which is crude at 10²¹ per cm³. Phonon drag and polarons are left out, and whether the crystal can be so doped or so heated isn't calculated."], "caution": "Some of these results are doubtful; see the notes after them.", "values": {"net_doping_per_cm3": [1e+18, 1e+19, 1e+20, 1e+21], "seebeck_coefficient_microvolt_per_K": {"300 K": [5, 5, 5, 3], "600 K": [9, 9, 9, 3], "900 K": [10, 10, 10, 3]}, "seebeck_coefficient_with_scattering_by_density_of_states_microvolt_per_K": {"300 K": [4, 4, 4, 8], "600 K": [11, 11, 12, 21], "900 K": [19, 19, 19, 27]}, "conductivity_over_relaxation_time_1e18_per_ohm_m_s": {"300 K": [330, 330, 330, 310], "600 K": [340, 340, 330, 320], "900 K": [340, 340, 340, 330]}, "undoped_seebeck_coefficient_microvolt_per_K": {"300 K": 5, "600 K": 9, "900 K": 10}, "undoped_seebeck_coefficient_with_scattering_by_density_of_states_microvolt_per_K": {"300 K": 4, "600 K": 11, "900 K": 19}, "undoped_conductivity_over_relaxation_time_1e18_per_ohm_m_s": {"300 K": 330, "600 K": 340, "900 K": 340}, "undoped_carriers_of_each_sign_per_cm3": {"300 K": 2e+21, "600 K": 2e+21, "900 K": 2.1e+21}, "fermi_level_above_the_conduction_band_bottom_eV": {"300 K": [0.86, 0.86, 0.87, 0.96], "600 K": [0.86, 0.86, 0.87, 0.95], "900 K": [0.85, 0.85, 0.86, 0.94]}, "conductivity_mass_in_electron_masses": {"300 K": [0.42, 0.42, 0.42, 0.45], "600 K": [0.42, 0.43, 0.43, 0.45], "900 K": [0.43, 0.43, 0.43, 0.46]}, "seebeck_mass_in_electron_masses": {"300 K": [0.66, 0.66, 0.66, 0.81], "600 K": [0.73, 0.73, 0.74, 0.94], "900 K": [0.82, 0.82, 0.83, 1.0]}, "overlap_of_these_bands_eV": 1.6}, "structure": {"cell": {"a": 3.231}, "sites": [["Hf", "1a", 0, 0, 0], ["Ru", "1b", 0.5, 0.5, 0.5]], "relaxed_in": "r²SCAN", "starting_structure": "a measured one from the Crystallography Open Database"}, "ground_state": {"method": "r²SCAN", "program": "dft", "energy_above_hull_meV_per_atom": 0, "magnetic_order": "none"}, "notes_on_the_results": {"notes": ["The undoped crystal's own electrons and holes change the coefficient by 10 μV/K or more up to 10²¹ per cm³ at 300 K, up to 10²¹ at 600 K and up to 10²¹ at 900 K, and the second set's often at heavier doping and lower temperature too. Those values, of which some even have their sign reversed, hang on the overlap, and on giving electrons and holes the same relaxation time.", "The bands have an overlap of 1.60 eV, against an overlap of 1.73 eV without spin–orbit coupling. A narrow gap or an overlap can change much with the method, and these results with it.", "Within 0.3 eV of their bottom, the conduction bands have minima at X (3 valleys). Valleys with a barrier of under 15 meV between them count as one.", "BoltzTraP2 interpolated the bands from 731 k-points that symmetry leaves distinct, and misses further points in and around the overlap by about 1 meV.", "If the real crystal has a gap, even HSE06 may leave it too narrow or closed, since the structure was relaxed without one, which can move the bonds that set it.", "The undoped values hang on the overlap, and the coefficient above all on the assumption that electrons and holes have the same relaxation time.", "No doping that was calculated gives the coefficient the carriers' own sign, so they have no power factor."]}, "run_times": {"this_property": ["r²SCAN+SOC single point with band energies, 4 runs (2 atoms, 1,458 k-points): from 12 s (bands at 55 k-points) to 17 s (bands at 254 k-points) on 4 vCPUs (AMD EPYC), summing to 63 s.", "BoltzTraP2, band interpolation and Boltzmann transport (2 atoms, 7 bands, 731 irreducible k-points): 83 s on 4 vCPUs (AMD EPYC).", "BoltzTraP2, band interpolation and search for valleys (2 atoms, 7 bands, 731 irreducible k-points): 64 s on 4 vCPUs (AMD EPYC).", "Together these used 14 vCPU-minutes."]}}